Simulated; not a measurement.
{"formula": "Nb2RhAl3", "space_group": "P6_3/mmc", "property": "plasma frequency and Fermi velocity", "method": {"name": "r²SCAN", "program": "The DFT code and BoltzTraP2 26.3.1", "known_error": "In our tests on 28 metals, its plasma frequencies missed the measured ones by 13% in the median and were mostly too high, most of all in the magnets Fe and FeSn, at 1.7 and 2.6 times the measured."}, "notes": ["BoltzTraP2 interpolated the bands from 585 irreducible k-points. The sums over the Fermi surface are at 300 K, without spin–orbit coupling. The plasma frequency is Drude's, unscreened. All electrons are taken to have one mean free path λ, which isn't calculated. Correlations that make electrons heavier are left out."], "structure": {"cell": {"a": 5.203, "c": 7.885}, "sites": [["Nb", "4f", "1/3", "2/3", 0.0724], ["Rh", "2a", 0, 0, 0], ["Al", "6h", 0.8307, 0.6614, 0.25]], "relaxed_in": "r²SCAN", "starting_structure": "a calculated one from the Open Quantum Materials Database"}, "values": {"plasma_frequency_eV": 3.24, "rms_fermi_velocity_1e5_m_per_s": 3.18, "resistivity_times_mean_free_path_1e-16_ohm_m2": 16.2, "lowest_plasma_frequency_eV": 2.89, "highest_plasma_frequency_eV": 3.84, "resistivity_times_mean_free_path_along_best_axis_1e-16_ohm_m2": 12.1, "resistivity_times_mean_free_path_along_worst_axis_1e-16_ohm_m2": 19.5}, "ground_state": {"method": "r²SCAN", "program": "dft", "energy_above_hull_meV_per_atom": 0, "magnetic_order": "none"}, "notes_on_the_results": {"notes": ["The plasma frequency is 2.89 eV in the ab plane and 3.84 along c, with a root mean square of 3.24. On their own k-mesh, these sums have 0.61 states per eV and atom at the Fermi level.", "The resistivity times λ is 19.5 × 10⁻¹⁶ Ω m² in the ab plane and 12.1 along c, with a harmonic mean of 16.2."]}, "run_times": {"this_property": ["r²SCAN single point with band energies (12 atoms, 320 k-points, bands at 48 k-points): 13 s on 4 vCPUs (AMD EPYC).", "r²SCAN single point with band energies, 6 runs (12 atoms, 320 k-points): from 7 s (bands at 252 k-points) to 17 s (bands at 585 k-points) on 16 vCPUs (AMD EPYC), summing to 77 s.", "BoltzTraP2, band interpolation and Boltzmann transport, 4 runs (12 atoms): from 4 s (6 bands, 48 irreducible k-points) to 5 s (5 bands, 585 irreducible k-points) on 4 vCPUs (AMD EPYC), summing to 17 s.", "Together these used 23 vCPU-minutes."]}}